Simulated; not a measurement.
{"formula": "Ba2PdSi", "space_group": "R3m", "property": "band gap", "method": {"name": "HSE06, without phonons or spin–orbit coupling", "program": "dft", "known_error": "In our tests HSE06 closed several narrow gaps, of up to 0.3 eV, and an optical one of 0.75 eV. A zero can also be false where the real crystal has a lower symmetry."}, "values": {"band_gap_eV": 0.0}, "structure": {"cell": {"a": 4.405, "c": 26.588}, "sites": [["Ba", "3a", 0, 0, 0], ["Ba", "3a", 0, 0, 0.16], ["Pd", "3a", 0, 0, 0.4133], ["Si", "3a", 0, 0, 0.7467]], "relaxed_in": "r²SCAN+rVV10", "starting_structure": "a calculated one from the Alexandria database"}, "ground_state": {"method": "r²SCAN+rVV10", "program": "dft", "energy_above_hull_meV_per_atom": 40, "band_gap_eV": 0.0, "magnetic_order": "none"}, "notes_on_the_results": {"notes": ["The remaining notes are on the crystal's structure and ground state.", "The crystal's relaxation began in space group Cm with 4 atoms in the primitive cell, and ended within 0.03 Å of the higher symmetry of space group R3m."]}, "run_times": {"this_property": ["HSE06 single point with band energies (4 atoms, 108 k-points, bands at 8 k-points): 24 s on 16 vCPUs (AMD EPYC)."]}}